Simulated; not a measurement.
{"series": "Core levels after a step on hydroxylated anatase TiO₂(001), with 4.7 terminal OH per nm²: TiI₄ loses one I after another, the first as it arrives from the gas", "what_changes": "the number of ligands already lost", "about": "These values are gathered from the members' own records, and the series may have further members that aren't given here. A pair of members is compared in the methods that have both. The methods disagree on it if two put it in opposite orders, each by more than any stated margin, and it's otherwise too close to tell if one is within that margin. Signs are counted likewise. A percentage is null where the mean size is within the margin. Agreement between methods doesn't show that they're right.", "quantities": [{"quantity": "Ti 2p3/2 binding energy from the clean face's vacuum level, in eV", "methods_and_checks": ["Plane-wave PAW DFT in VASP 6.6.1, as the difference of total energies with and without a core hole, corrected on a surface for the hole's periodic images. Each functional takes the same structure, which r²SCAN+rVV10 in our DFT code relaxed, mostly from a learned potential's proposal. Each element's binding energies are tied to one measured line, so the functionals' agreement on their size shows little, and it's their changes between members that test them. The runs have a frozen core, and on our test molecules r²SCAN's 2p shifts of Al, Si, P and S were on average 6 to 7% larger than all-electron PySCF's, by up to 0.6 eV, and some metals' were off by as large a share or more. A small shift whose initial- and final-state parts nearly cancel can be off by a larger one. A member with unlike atoms of an element gives the sort that its note names. Unless the quantity names an element, that atom can be of another element from one member to the next, as the one that binds comes first. Outside metals each face has its own zero, its vacuum level, so a change of binding energy between faces includes that of their potentials, and spectra wouldn't show it as it stands. Members can differ in their site and coverage, and their own records have the known errors."], "members": [{"member": "0", "note": "", "r²SCAN": 462.35, "HSE06": 462.38, "PBEsol": 461.99}, {"member": "1", "note": "", "r²SCAN": 462.53, "HSE06": 462.6, "PBEsol": 462.17}], "agreement": {"margin": 0.1, "all methods": {"on_each_member's_sign": {"agree": 2, "disagree": 0}, "on_each_pair's_order": {"agree": 1, "disagree": 0}}, "HSE06 against r²SCAN": {"on_each_member's_sign": {"agree": 2, "disagree": 0}, "on_each_pair's_order": {"agree": 1, "disagree": 0}, "mean_difference": 0.05, "mean_absolute_difference_as_percent_of_the_mean_size": 0.0, "mean_absolute_difference_in_changes_between_members_as_percent_of_their_mean_size": 22.2}, "PBEsol against r²SCAN": {"on_each_member's_sign": {"agree": 2, "disagree": 0}, "on_each_pair's_order": {"agree": 1, "disagree": 0}, "mean_difference": -0.36, "mean_absolute_difference_as_percent_of_the_mean_size": 0.1, "mean_absolute_difference_in_changes_between_members_as_percent_of_their_mean_size": 0.0}}}, {"quantity": "I 3d5/2 binding energy from the clean face's vacuum level, in eV", "methods_and_checks": ["Plane-wave PAW DFT in VASP 6.6.1, as the difference of total energies with and without a core hole, corrected on a surface for the hole's periodic images. Each functional takes the same structure, which r²SCAN+rVV10 in our DFT code relaxed, mostly from a learned potential's proposal. Each element's binding energies are tied to one measured line, so the functionals' agreement on their size shows little, and it's their changes between members that test them. The runs have a frozen core, and on our test molecules r²SCAN's 2p shifts of Al, Si, P and S were on average 6 to 7% larger than all-electron PySCF's, by up to 0.6 eV, and some metals' were off by as large a share or more. A small shift whose initial- and final-state parts nearly cancel can be off by a larger one. A member with unlike atoms of an element gives the sort that its note names. Unless the quantity names an element, that atom can be of another element from one member to the next, as the one that binds comes first. Outside metals each face has its own zero, its vacuum level, so a change of binding energy between faces includes that of their potentials, and spectra wouldn't show it as it stands. Members can differ in their site and coverage, and their own records have the known errors."], "members": [{"member": "0", "note": "", "r²SCAN": 624.37, "HSE06": 624.44, "PBEsol": 624.42}, {"member": "1", "note": "", "r²SCAN": 625.05, "HSE06": 625.13, "PBEsol": 625.09}], "agreement": {"margin": 0.1, "all methods": {"on_each_member's_sign": {"agree": 2, "disagree": 0}, "on_each_pair's_order": {"agree": 1, "disagree": 0}}, "HSE06 against r²SCAN": {"on_each_member's_sign": {"agree": 2, "disagree": 0}, "on_each_pair's_order": {"agree": 1, "disagree": 0}, "mean_difference": 0.075, "mean_absolute_difference_as_percent_of_the_mean_size": 0.0, "mean_absolute_difference_in_changes_between_members_as_percent_of_their_mean_size": 1.5}, "PBEsol against r²SCAN": {"on_each_member's_sign": {"agree": 2, "disagree": 0}, "on_each_pair's_order": {"agree": 1, "disagree": 0}, "mean_difference": 0.045, "mean_absolute_difference_as_percent_of_the_mean_size": 0.0, "mean_absolute_difference_in_changes_between_members_as_percent_of_their_mean_size": 1.5}}}, {"quantity": "shift from the substrate's own line, of a surface atom that the species has changed, in eV", "methods_and_checks": ["Plane-wave PAW DFT in VASP 6.6.1, as the difference of total energies with and without a core hole, corrected on a surface for the hole's periodic images. Each functional takes the same structure, which r²SCAN+rVV10 in our DFT code relaxed, mostly from a learned potential's proposal. Each element's binding energies are tied to one measured line, so the functionals' agreement on their size shows little, and it's their changes between members that test them. The runs have a frozen core, and on our test molecules r²SCAN's 2p shifts of Al, Si, P and S were on average 6 to 7% larger than all-electron PySCF's, by up to 0.6 eV, and some metals' were off by as large a share or more. A small shift whose initial- and final-state parts nearly cancel can be off by a larger one. A member with unlike atoms of an element gives the sort that its note names. Unless the quantity names an element, that atom can be of another element from one member to the next, as the one that binds comes first. Outside metals each face has its own zero, its vacuum level, so a change of binding energy between faces includes that of their potentials, and spectra wouldn't show it as it stands. Members can differ in their site and coverage, and their own records have the known errors."], "members": [{"member": "0", "note": "1s of surface O bonded to Ti, and to Ti of the species; its own record has a doubt; its sort is unchecked against measurements", "r²SCAN": -0.1, "HSE06": -0.17, "PBEsol": -0.08}, {"member": "1", "note": "1s of surface O bonded to Ti, and to Ti of the species; its sort is unchecked against measurements", "r²SCAN": 0.3, "HSE06": 0.25, "PBEsol": 0.32}], "agreement": {"margin": 0.1, "all methods": {"on_each_member's_sign": {"agree": 1, "disagree": 0, "too_close_to_tell": 1}, "on_each_pair's_order": {"agree": 1, "disagree": 0}}, "HSE06 against r²SCAN": {"on_each_member's_sign": {"agree": 1, "disagree": 0, "too_close_to_tell": 1}, "on_each_pair's_order": {"agree": 1, "disagree": 0}, "mean_difference": -0.06, "mean_absolute_difference_as_percent_of_the_mean_size": 30.0, "mean_absolute_difference_in_changes_between_members_as_percent_of_their_mean_size": 5.0}, "PBEsol against r²SCAN": {"on_each_member's_sign": {"agree": 1, "disagree": 0, "too_close_to_tell": 1}, "on_each_pair's_order": {"agree": 1, "disagree": 0}, "mean_difference": 0.02, "mean_absolute_difference_as_percent_of_the_mean_size": 10.0, "mean_absolute_difference_in_changes_between_members_as_percent_of_their_mean_size": 0.0}}}]}